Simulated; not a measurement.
{"formula": "FeCu", "space_group": "Cmme", "property": "magnetocrystalline anisotropy and orbital moments", "method": {"name": "r²SCAN with spin–orbit coupling, in the projected form, by second variation, summed by tetrahedra", "program": "dft", "known_error": "On 20 ferromagnetic metals in our tests, given their measured structures and orders, it had the measured easy direction for 16 and the anisotropy constant within a factor of two for 10, but another order can reverse its sign. r²SCAN has no unique form for spins that can tilt. On 60 random magnets with small cells, in the DFT code but with smearing, older PAW data and coarser k-meshes, the spin–orbit part in its multicollinear form, which we trust less, differed from the projected form's by a median of 21%, and had the other sign for 6. In the projected form, second variation came within 10% of self-consistent runs for 56 of the 58 of those that had both."}, "notes": ["The anisotropy is for 0 K, and includes the dipolar energy. We haven't tested the orbital moments against measurements.", "The remaining notes are on the crystal's structure and ground state.", "r²SCAN puts the magnetic metals Cr, Fe and Co too low in energy beside many of their compounds, so one that has been made can seem unstable, most of all where that element is among its competing phases.", "r²SCAN can give a metal moments that are too large, or that the real one lacks, and can choose the wrong order."], "structure": {"cell": {"a": 3.242, "b": 3.749, "c": 7.723}, "sites": [["Fe", "4g", 0, 0.25, 0.1257], ["Cu", "4g", 0, 0.25, 0.6225]], "relaxed_in": "r²SCAN", "starting_structure": "a calculated one from the Alexandria database"}, "values": {"anisotropy_constant_MJ_per_m3": 0.16, "anisotropy_energy_meV_per_magnetic_atom": 0.024, "easy_axis": "b", "hard_axis": "c", "direction_is_clear_of_the_k_point_error": true, "orbital_moments_μB": {"spins along b": {"Fe": 0.047, "Cu": 0.005}, "spins along a": {"Fe": 0.047, "Cu": 0.005}}}, "ground_state": {"method": "r²SCAN", "program": "dft", "energy_above_hull_meV_per_atom": 65, "magnetic_order": "antiferromagnetic"}, "notes_on_the_results": {"notes": ["In the calculated order, spins are parallel out to 5.95 Å, and opposed in all of the Fe–Fe pairs at 6.00 Å and in all at 6.08 Å. The real crystal's pattern can be another.", "Spin–orbit coupling is added to the collinear state by second variation. In r²SCAN the spin moments within atomic spheres are Fe ±2.89, Cu ±0.05 μB.", "The easiest direction is b. Spins along a cost 0.0239 meV per magnetic atom more, and along c, the hardest, 0.0278. The barrier between the first two is K = 0.163 MJ/m³, to within about 0.023 from the k-points and how they are summed.", "In meV per magnetic atom, the energy along a less that along b is made of +0.0194 from spin–orbit coupling in second variation with smearing, +0.0002 from removing the smearing and +0.0043 from the dipolar fields between the atoms (without a sample's shape). Half the change in each element's spin–orbit energy is Fe +0.0301, Cu −0.0102. That splits what two elements cause together equally between them, and would add up to the first part if second order were exact.", "Orbital moments are means over a site's atoms, projected on orthogonalised (Löwdin) atomic orbitals, in second variation, and positive where parallel to the atom's spin.", "The dipolar part is summed over the spin density of the run without spin–orbit coupling. It leaves out each atom's field on itself, taking an atom to be all the points that lie nearest to it. With touching spheres as the atoms, it would be +0.0050 meV per magnetic atom, in place of +0.0043.", "In its projected form, r²SCAN sees the spin density only along the direction that is being tested, so a tilt of the spins away from that direction has no exchange field.", "The finest k-mesh has 3,840 points. The directions' energies are summed on it by tetrahedra, which have no smearing but converge more slowly with the k-mesh. The density, the spin and orbital moments and the elements' shares have a Gaussian smearing of 0.1 eV. The PAW data and the cutoff, of 561 eV, are the defaults of the DFT code."]}, "run_times": {"this_property": ["r²SCAN single point (8 atoms, 480 k-points, spin-polarised): 47 s on 4 vCPUs (Intel Xeon).", "NumPy and SciPy, dipolar sum over the spin density: 6 s on 4 vCPUs (Intel Xeon).", "r²SCAN single point with force-theorem magnetic anisotropy, continued from the converged state (8 atoms, 480 k-points, 3,840-point k-mesh for the non-self-consistent bands, spin-polarised): 12 min on 4 vCPUs (Intel Xeon).", "Together these used 53 vCPU-minutes."]}}